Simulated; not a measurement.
{"formula": "PdSeBr3", "space_group": "C2/c", "property": "orbital make-up of the electronic states", "method": {"name": "r²SCAN+rVV10, with Löwdin's projections of the states", "program": "our DFT code", "known_error": "In our tests on 61 crystals, our DFT code and VASP agreed within 0.05 eV on a centre and 1 point on a share nine times in ten, but another choice of orbitals often changes a share by 10 to 60% of itself, and typically moves a centre by 0.1 eV, or by 0.3 for an early metal's d and 0.7 for a metal's p."}, "notes": ["Our DFT code projects the states on free atoms' orbitals, made orthogonal by Löwdin's method, and our own script averages over energy, so counts and shares are approximate.", "A shell's centre is the mean energy of the middle 80% of its filled states, over all its element's atoms, and its marks are the means around their 10% and 90% points. Its count includes its share of the bonds, so a formally empty shell has one too.", "Energies are from the valence-band top, and states are counted down to −12 eV, or −17 for Se 4p and Br 4p. A shell may have gaps between its marks, so its centre is a mean and needn't be a level. Weight in a distant band can pull a mark far out, and the centre too.", "The shares of the highest filled and the lowest empty state are means over any states that are degenerate with them. Those within 0.3 eV can differ, since a flatter band nearby can outweigh that state.", "The rest of the states lies in shells that aren't named, such as most elements' outer s, or in no orbital, as between the atoms. Most metals' empty p shells aren't projected on, so their neighbours' counts and shares take in part of that weight.", "These states are calculated without spin–orbit coupling, which would split Br 4p and Se 4p."], "caution": "The crystal's structure or ground state is in some doubt; see the notes after the results.", "values": {"filled_shells": {"Pd 4d": {"electrons_per_atom": 8.9, "centre_eV": -2.12, "lower_mark_eV": -4.6, "upper_mark_eV": -0.4}, "Se 4p": {"electrons_per_atom": 3.7, "centre_eV": null, "lower_mark_eV": null, "upper_mark_eV": -1.3}, "Br 4p": {"electrons_per_atom": 5.3, "centre_eV": -2.44, "lower_mark_eV": -4.8, "upper_mark_eV": -0.7}}, "shares_within_0.3_eV_of_the_valence_band_top_percent": {"Br 4p": 50, "Pd 4d": 45, "Se 4p": 2, "the rest": 2}, "shares_within_0.3_eV_of_the_conduction_band_bottom_percent": {"Br 4p": 40, "Pd 4d": 27, "Se 4p": 27, "the rest": 7}, "shares_of_the_highest_filled_state_percent": {"Br 4p": 52, "Pd 4d": 44, "Se 4p": 2, "the rest": 2}, "shares_of_the_lowest_empty_state_percent": {"Br 4p": 39, "Pd 4d": 27, "Se 4p": 26, "the rest": 8}}, "structure": {"cell": {"a": 6.616, "b": 15.338, "c": 12.361, "beta": 92.61}, "sites": [["Pd", "8f", 0.0603, 0.1985, 0.4173], ["Se", "8f", 0.0606, 0.0676, 0.1552], ["Br", "8f", 0.1368, 0.3501, 0.4765], ["Br", "8f", 0.1738, 0.0469, 0.8895], ["Br", "8f", 0.262, 0.2315, 0.1786]], "relaxed_in": "r²SCAN+rVV10", "starting_structure": "a calculated one from the Alexandria database"}, "ground_state": {"method": "r²SCAN+rVV10", "program": "our DFT code", "energy_above_hull_meV_per_atom": 59, "magnetic_order": "none"}, "notes_on_the_results": {"notes": ["Part of Se 4p lies far down, among the s bands, which pull its lower mark down to −7.9 eV, and can pull its centre too, which comes out at −4.31 eV, so neither is given as a value.", "The remaining notes are on the crystal's structure and ground state.", "The crystal's relaxation moved far from the starting structure.", "In our tests on compounds of Rh, Ir, Pd, Pt or Au with oxygen or a halogen, so narrow a gap in r²SCAN+rVV10 was typically 45 to 65% narrower than HSE06's, which may itself be too wide."]}, "run_times": {"this_property": ["Our DFT code, r²SCAN+rVV10 single point with density of states (20 atoms, 48 k-points, 405-point k-mesh for the density of states): 98 s on 16 vCPUs (Intel Xeon)."]}}